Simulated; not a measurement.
{"formula": "PbBiPuO6", "space_group": "P-31c", "property": "electric field gradients and quadrupole couplings", "method": {"name": "r²SCAN+U (U = 1 eV on Pu)", "program": "dft", "known_error": "In our tests on 74 crystals, none a known magnet or with a U, 83 quadrupole couplings lay typically 10% from the measured ones, but small ones can be far off, and in four salts with nearly degenerate d orbitals Fe's Mössbauer splittings were mostly 1.6 to 3 times too large."}, "notes": ["The gradients are for atoms at rest. Vzz is the tensor's principal value of largest size. A coupling is the size of eQVzz/h, for the isotope's tabulated quadrupole moment Q (Stone, IAEA, INDC(NDS)-0833, 2021, and for Bi arXiv:2503.19488). The gradients are calculated with harder PAW data than usual, which can change the gradients at elements other than Bi by about a tenth.", "Spin–orbit coupling is left out, which can move the gradients at and beside Pb, Bi and Pu. In our tests it moved some heavy elements' by next to nothing, and Bi's in Bi₂Se₃ by over half.", "The gradients are those of the magnetic state, whose order, uneven filling of the orbitals or slight distortion can give a site a gradient or an asymmetry that the structure's symmetry forbids. Where it makes a site's atoms differ, the largest is given. An NQR line leaves out the hyperfine field of that order, which would split it.", "The remaining notes are on the crystal's structure and ground state.", "With spin–orbit coupling a gap in r²SCAN+U is usually too narrow, so it needn't be nearer the real one than the gap without.", "r²SCAN+U can choose the wrong magnetic order, or give one to a crystal that really has none."], "caution": "The crystal's structure or ground state is in some doubt; see the notes after the results.", "structure": {"cell": {"a": 5.89, "c": 9.848}, "sites": [["Pb", "2b", 0, 0, 0], ["Bi", "2c", "1/3", "2/3", 0.25], ["Pu", "2d", "2/3", "1/3", 0.25], ["O", "12i", 0.042, 0.3852, 0.6385]], "relaxed_in": "r²SCAN+U (U = 1 eV on Pu)", "starting_structure": "a calculated one from the Alexandria database"}, "values": {"sites": {"Pb": {"Vzz_1e21_V_per_m2": 4.3, "asymmetry": 0.01}, "Bi": {"Vzz_1e21_V_per_m2": 2.45, "asymmetry": 0.01, "Vzz_axis": "along c", "isotope": "209Bi", "quadrupole_coupling_size_MHz": 25.0, "highest_NQR_line_MHz": 4.16}, "Pu": {"Vzz_1e21_V_per_m2": null}, "O": {"Vzz_1e21_V_per_m2": -4.66, "asymmetry": 0.7, "isotope": "17O", "quadrupole_coupling_size_MHz": 2.89, "highest_NQR_line_MHz": 0.803}}}, "ground_state": {"method": "r²SCAN+U", "program": "dft", "energy_above_hull_meV_per_atom": 178, "magnetic_order": "antiferromagnetic"}, "notes_on_the_results": {"notes": ["In 10²¹ V/m², Vzz comes out as +13.8 (asymmetry 0.00) at Pu. That isn't given as a value, since the f shell may be partly filled, and this calculation can't be relied on for which of its orbitals are filled.", "By Löwdin's projections, Bi's p orbital along the axis of Vzz holds 0.51 electrons, and the two across it 0.49 each on average. These counts move charge from anions to cations, so they compare only between sites with like neighbours, and to about 0.03 electron. In our tests an imbalance of under 0.2 electron followed the gradient poorly.", "The remaining notes are on the crystal's structure and ground state.", "The ground state's moments on plutonium are the spins alone, without the orbital moments that spin–orbit coupling brings. The real moments on plutonium, and their order, may be quite different, or they may vanish.", "The electrons with a U may settle in several states, and this is the lowest that a search found in this cell.", "The ground state's band edges weren't searched for again with spin–orbit coupling, so its gap with that may be too wide."]}, "run_times": {"this_property": ["r²SCAN+U single point with electric field gradients (36 atoms, 96 k-points, spin-polarised, 800 eV cutoff): 4.6 min on 32 vCPUs (Intel Xeon).", "r²SCAN+U single point (36 atoms, 96 k-points, spin-polarised): 3.9 min on 16 vCPUs (Intel Xeon).", "Together these used 3.5 vCPU-hours."]}}